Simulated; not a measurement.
{"formula": "Ni3Ir2", "space_group": "R-3m", "property": "surface energy and work function", "of": {"face": "(0 0 0 1)", "terminations": ["Ir, with Ni at 2.11 Å and Ir at 4.21 Å beneath it as cut", "Ni, with Ni at 1.94 Å beneath it as cut"]}, "method": {"name": "r²SCAN on a slab", "program": "dft", "known_error": "In our r²SCAN tests on four faces of Fe and Ni, work functions were 0.25 to 1.0 eV too low, and Fe's mean surface energy matched measurement; other magnets' are untested."}, "notes": ["The slab was started in the crystal's magnetic order, and no other was tried at the face.", "The surface stress is rough: in our test on one face of a metal, it went from 0.8 to 1.9 N/m with the mesh and the thickness.", "The moments are sizes, for each element's outermost atoms, however deep those lie. Each is within a sphere whose radius is about 0.4 of its atom's shortest bond, so a change in that bond at the face changes the value by that alone.", "The cut breaks 50.0 Ni–Ir (2.59 Å) bonds per nm², for the two new faces together.", "The slab's two sides differ, so its energy and stress are their means, and any pair of numbers is in the order of the terminations.", "The slab is bare and stoichiometric. A learned potential (PET-OMat) chose its cut and starting positions, from which r²SCAN relaxed it, with its middle held. A reconstruction may have been missed, and no other thickness was tried.", "The values leave out spin–orbit coupling.", "The remaining notes are on the crystal's structure and ground state.", "r²SCAN can give a metal moments that are too large, or that the real one lacks, and can choose the wrong order."], "values": {"mean_surface_energy_J_per_m2": 2.1, "work_function_eV": [5.58, 4.52], "mean_tensile_surface_stress_averaged_over_directions_N_per_m": 3.1, "outer_atoms_move_out_from_slab_middle_A": [{"Ir": -0.04}, {"Ni": -0.06}], "moment_within_spheres_of_topmost_atoms_μB": [{"Ir": 0.37, "Ni": 0.96}, {"Ir": 0.43, "Ni": 0.93}], "their_moment_within_spheres_in_the_crystal_μB": [{"Ir": 0.47, "Ni": 0.94}, {"Ir": 0.47, "Ni": 0.95}]}, "structure": {"cell": {"a": 2.631, "c": 31.076}, "sites": [["Ni", "3a", 0, 0, 0], ["Ni", "6c", 0, 0, 0.1979], ["Ir", "6c", 0, 0, 0.4011]], "relaxed_in": "r²SCAN", "starting_structure": "a calculated one from the Alexandria database", "slab": {"atoms": 10, "thickness_A": 20.7, "surface_cell": {"a": 2.63, "b": 2.63, "gamma": 120.0}}}, "ground_state": {"method": "r²SCAN", "program": "dft", "energy_above_hull_meV_per_atom": 58, "magnetic_order": "ferromagnetic"}, "run_times": {"this_property": ["The learned potential PET-OMat, first guess at the structure, which DFT may not use (5 atoms): 7 s on 4 vCPUs (Intel Xeon).", "The learned potential PET-OMat, screening and relaxations of candidate slabs, 3 runs (at most 96 atoms): from 26 s (1 face) to 99 s (14 faces) on 16 vCPUs (AMD EPYC), summing to 2.8 min.", "r²SCAN relaxation in a fixed cell (25 atoms, 56 k-points, spin-polarised, cell with vacuum, 4 steps): 7 s on one H100 GPU.", "r²SCAN relaxation in a fixed cell, 3 runs (spin-polarised, cell with vacuum): from 13 s (10 atoms, 196 k-points, 5 steps) to 4.4 min (50 atoms, 28 k-points, 5 steps) on 16 vCPUs, summing to 8.4 min.", "r²SCAN single point (25 atoms, 105 k-points, spin-polarised, cell with vacuum): 7 s on one H100 GPU.", "r²SCAN single point, 3 runs (spin-polarised): from 76 s (10 atoms, 441 k-points, cell with vacuum) to 6.4 min (5 atoms, 3,255 k-points) on 4 vCPUs (Intel Xeon), summing to 9.4 min.", "r²SCAN single point, 4 runs (spin-polarised): from 75 s (5 atoms, 3,654 k-points) to 5.0 min (25 atoms, 126 k-points, cell with vacuum) on 16 vCPUs, summing to 12 min.", "Together these used 6.7 vCPU-hours and 14 s of an H100.", "These runs were for 4 cuts of its faces together."]}}